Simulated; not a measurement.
{"formula": "Ca3Cu2Ge4", "space_group": "C2/m", "property": "orbital make-up of the electronic states", "method": {"name": "r²SCAN, with Löwdin's projections of the states", "program": "our DFT code", "known_error": "In our tests on 61 crystals, our DFT code and VASP agreed within 0.05 eV on a centre and 1 point on a share nine times in ten, but another choice of orbitals often changes a share by 10 to 60% of itself, and typically moves a centre by 0.1 eV, or by 0.3 for an early metal's d and 0.7 for a metal's p."}, "notes": ["Our DFT code projects the states on free atoms' orbitals, made orthogonal by Löwdin's method, and our own script averages over energy, so counts and shares are approximate.", "A shell's centre is the mean energy of the middle 80% of its filled states, over all its element's atoms, and its marks are the means around their 10% and 90% points. Its count includes its share of the bonds, so a formally empty shell has one too.", "Energies are from the Fermi level, and states are counted down to −12 eV, or −17 for Ge 4s and Ge 4p. A shell may have gaps between its marks, so its centre is a mean and needn't be a level. Weight in a distant band can pull a mark far out, and the centre too.", "Densities of states are of both spins, and are converged to about 5%, except beside narrow peaks and in dips. Those at the Fermi level are averaged over about 0.1 eV, so beside a steep edge they take in its tail.", "The rest of the states lies in shells that aren't named, such as most elements' outer s, or in no orbital, as between the atoms. Most metals' empty p shells aren't projected on, so their neighbours' counts and shares take in part of that weight.", "The empty d shell of Ca is projected on for the shares, and not for the counts.", "The d shell of Ca is wide enough to take in part of the neighbours' states, so its weight at the Fermi level can be too high."], "values": {"filled_shells": {"Cu 3d": {"electrons_per_atom": 9.8, "centre_eV": -3.29, "lower_mark_eV": -3.9, "upper_mark_eV": -2.4}, "Ge 4s": {"electrons_per_atom": 1.5, "centre_eV": -8.65, "lower_mark_eV": -10.8, "upper_mark_eV": -3.9}, "Ge 4p": {"electrons_per_atom": 3.5, "centre_eV": -2.57, "lower_mark_eV": -6.0, "upper_mark_eV": -0.5}}, "states_at_the_fermi_level_per_eV_per_atom": 0.37, "mean_states_per_eV_per_atom_in_ranges_from_the_fermi_level": {"−1.5 to 0 eV": 0.47, "−0.3 to 0 eV": 0.41, "0 to 0.3 eV": 0.32, "0 to 1.5 eV": 0.29}, "shares_at_the_fermi_level_percent": {"Ge 4p": 50, "Ca 3d": 31, "Cu 3d": 8, "Ge 4s": 2, "the rest": 9}, "states_at_the_fermi_level_per_eV_per_atom_of_its_element": {"Ca 3d": 0.35, "Cu 3d": 0.13, "Ge 4s": 0.016, "Ge 4p": 0.41}}, "structure": {"cell": {"a": 11.271, "b": 4.088, "c": 8.405, "beta": 98.8}, "sites": [["Ca", "2a", 0, 0, 0], ["Ca", "4i", 0.3364, 0, 0.3373], ["Cu", "4i", 0.3915, 0, 0.7187], ["Ge", "4i", 0.0566, 0, 0.3861], ["Ge", "4i", 0.2822, 0, 0.933]], "relaxed_in": "r²SCAN", "starting_structure": "a calculated one from the Alexandria database"}, "ground_state": {"method": "r²SCAN", "program": "our DFT code", "energy_above_hull_meV_per_atom": 3, "magnetic_order": "none"}, "notes_on_the_results": {"notes": ["Within 1.5 eV of the Fermi level the density of states, per eV and atom and averaged over about 0.1 eV, is highest (0.59) at the lower end of that range. Within 1.5 eV of the Fermi level it is lowest (0.16) at +0.70 eV."]}, "run_times": {"this_property": ["Our DFT code, r²SCAN single point with density of states, 2 runs (9 atoms, 405 k-points, 2,312-point k-mesh for the density of states): 50 to 52 s each on 16 vCPUs (AMD EPYC).", "Of these, the runs added for the analysis of the shells (methods run: r²SCAN) used 14 vCPU-minutes.", "Of these, the runs added for the analysis of the Fermi level (methods run: r²SCAN) used 13 vCPU-minutes.", "A calculation may also rest on runs that weren't added for it."]}}